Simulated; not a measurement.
{"formula": "Ta4NiB", "space_group": "P4/mcc", "property": "relaxed structure and formation energy", "method": {"name": "r²SCAN", "program": "dft", "known_error": "On alloys and other crystals with few anions or none in our tests, it missed measured formation enthalpies by 0.05 eV per atom and volumes by 1.5% on average. Its competing phases and elements may have used any of our builds. Put on one zero, their energies agreed within 0.13 meV per atom in nine of ten, but about one magnetic run in fifty ended in another state."}, "notes": ["A learned potential took the relaxation's first steps, and DFT finished it. No distortion of lower symmetry was looked for, except any that an order of spins or orbitals brings, so the crystal may be unstable against one.", "The values with spin–orbit coupling rest on a further run, with no atom moved. All the others leave it out.", "The hull is built from a list of measured and predicted phases of these elements, in the same method. Most of those were relaxed by a learned potential and then loosely by DFT, which in a few left the potential's cell as it was.", "In our tests the cohesive energies of 22 transition metals missed by 0.4 eV per atom on average, and a compound carries its elements' errors in proportion.", "The states at the Fermi level are averaged over about 0.1 eV.", "The formation energy is relative to bcc Ta, ferromagnetic fcc Ni and α-rhombohedral B.", "Our list of phases has no other structure of this formula, so none was compared."], "structure": {"cell": {"a": 5.976, "c": 4.868}, "sites": [["Ta", "8m", 0.174, 0.3503, 0], ["Ni", "2a", 0, 0, 0.25], ["B", "2c", 0.5, 0.5, 0.25]], "relaxed_in": "r²SCAN", "before_relaxation": {"source": "a calculated one, made by putting other elements into a structure from the Materials Project or the Crystallography Open Database and relaxing it with the learned potential PET-OMat", "space_group": "P4/mcc", "cell": {"a": 5.998, "c": 4.904}, "sites": [["Ta", "8m", 0.174, 0.3495, 0], ["Ni", "2a", 0, 0, 0.25], ["B", "2c", 0.5, 0.5, 0.25]]}}, "values": {"formation_energy_eV_per_atom": -0.405, "energy_above_hull_meV_per_atom": 31, "cohesive_energy_eV_per_atom": 7.52, "band_gap_eV": 0.0, "states_at_fermi_level_per_eV_per_atom": 0.45, "unenhanced_sommerfeld_coefficient_mJ_per_K2_per_mol_of_atoms": 1.05, "density_g_per_cm3": 15.16, "volume_Å3_per_atom": 14.49, "magnetic_order": "none", "formation_energy_with_spin_orbit_eV_per_atom": -0.411, "band_gap_with_spin_orbit_eV": 0.0, "states_at_fermi_level_with_spin_orbit_per_eV_per_atom": 0.45, "dimensions_of_bonding": 3, "is_polar": false, "nearest_neighbours_Å": {"B–B": 2.43, "Ni–Ni": 2.43, "Ta–B": 2.47}, "neighbours": {"Ta": "2 B at 2.47 Å, 2 Ni at 2.64 Å and 11 Ta at 2.74 to 3.31 Å", "Ni": "2 Ni at 2.43 Å and 8 Ta at 2.64 Å", "B": "2 B at 2.43 Å and 8 Ta at 2.47 Å"}, "lowest_mixture_of_other_formulas": [{"formula": "Ta2Ni", "space_group": "I4/mcm", "share_of_atoms": 0.5, "formation_energy_eV_per_atom": -0.253, "structure_is_from": "the Materials Project"}, {"formula": "Ta3B2", "space_group": "P4/mbm", "share_of_atoms": 0.417, "formation_energy_eV_per_atom": -0.741, "structure_is_from": "the Materials Project"}, {"formula": "Ta", "space_group": "P-42_1m", "share_of_atoms": 0.083, "formation_energy_eV_per_atom": -0.01, "lies_below_the_elements_reference": true, "structure_is_from": "the Materials Project"}], "energy_above_that_mixture_meV_per_atom": 31}, "notes_on_the_results": {"notes": ["The relaxed crystal is itself among the listed phases, one from Alexandria.", "No lower state came from starting with parallel or opposed spins."]}, "run_times": {"relaxation_and_ground_state": ["The learned potential PET-OMat, first guess at the structure, which DFT may not use (12 atoms): 8 s on 4 vCPUs (Intel Xeon).", "r²SCAN single point, 13 runs: from 5 s (12 atoms, 250 k-points, light settings) to 80 s (24 atoms, 100 k-points, spin-polarised, light settings) on 4 vCPUs, summing to 5.5 min.", "r²SCAN relaxation (12 atoms, 250 k-points, 4 steps): 12 s on 4 vCPUs (Intel Xeon 6975P-C).", "r²SCAN single point with band energies (12 atoms, 250 k-points, bands at 138 k-points): 24 s on 4 vCPUs (Intel Xeon 6975P-C).", "r²SCAN single point with density of states (12 atoms, 108 k-points, 864-point k-mesh for the density of states): 13 s on 4 vCPUs (Intel Xeon Platinum 8488C).", "r²SCAN+SOC single point with density of states (12 atoms, 108 k-points, 864-point k-mesh for the density of states): 93 s on 4 vCPUs (Intel Xeon Platinum 8259CL).", "Together these used 32 vCPU-minutes."]}}